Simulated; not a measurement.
{"formula": "La5NiTe2", "space_group": "Pbam", "property": "Bader charges", "method": {"name": "r²SCAN+rVV10, with Bader's analysis of the density", "program": "our DFT code", "known_error": "In our tests on over 100 crystals, our DFT code's and VASP's mean charges of an element differed by 0.01 e in the median, and by about 0.3 e at most, in perchlorates, where our DFT code's match a calculation with all the electrons."}, "notes": ["Sites are numbered by element in the order of the structure's list, and are given only where an element's atoms differ by 0.05 e or more.", "A Bader charge is not an oxidation state: in a salt it's usually smaller, and in an alloy it also counts how the atoms share the space.", "Our own script averages the atoms' charges, and gives any maximum of the density on a bond between two like atoms of a non-metal or metalloid to those atoms.", "Electrons between the atoms, as in an electride, count as an atom's unless the density has a maximum there.", "The values leave out spin–orbit coupling."], "caution": "The crystal's structure or ground state is in some doubt; see the notes after the results.", "structure": {"cell": {"a": 8.155, "b": 12.764, "c": 4.653}, "sites": [["La", "2a", 0, 0, 0], ["La", "4g", 0.1138, 0.3084, 0], ["La", "4h", 0.2061, 0.5583, 0.5], ["Ni", "2c", 0, 0.5, 0], ["Te", "4h", 0.0957, 0.8221, 0.5]], "relaxed_in": "r²SCAN+rVV10", "starting_structure": "a calculated one from the Alexandria database"}, "values": {"mean_charges_e": {"La": 0.97, "Ni": -1.79, "Te": -1.52}, "charges_of_unlike_sites_e": {"La1": 0.67, "La2": 1.12, "La3": 0.97}, "mean_basin_volumes_Å3": {"La": 27.4, "Ni": 27.4, "Te": 38.7}}, "ground_state": {"method": "r²SCAN+rVV10", "program": "our DFT code", "energy_above_hull_meV_per_atom": 18, "magnetic_order": "ferromagnetic", "kind_of_order_is_decided_in_this_method": false}, "notes_on_the_results": {"notes": ["The remaining notes are on the crystal's structure and ground state.", "The magnetic order is undecided, since the lowest states are too close to rank with confidence. DFT often gives a metal weak moments that the real one lacks, so this one's may not be real."]}, "run_times": {"this_property": ["Our DFT code, r²SCAN+rVV10 single point with Bader charges (16 atoms, 180 k-points, spin-polarised): 1.9 min on 16 vCPUs (AMD EPYC)."]}}